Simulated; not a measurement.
{"property": "hyperfine couplings of a paramagnetic defect, as ESR and ENDOR would see them", "host": "wurtzite AlN", "formula": "AlN", "defect": "Mo on a site of Al", "symbol": "Mo_Al", "charge": -1, "spin_S": "2", "method": "Every coupling is calculated by DFT, and not measured, in the plane-wave PAW program VASP 6.6.1 (a patched build), with the tensors as in Szász, Hornos, Marsman and Gali (Phys. Rev. B 88, 075202). Each is under its method's name: the screened hybrid HSE06; DD-PBE0, an unscreened hybrid with a share of 1/ε∞ = 0.236 of exact exchange (with ε∞ from r²SCAN in our DFT code); the meta-GGA r²SCAN; or the GGA PBEsol. With less exact exchange a trapped carrier tends to spread further. The cell has 160 sites, on r²SCAN's lattice from our DFT code, with the Γ point alone, a cutoff of 400 eV and the PAW files Al_GW, Mo_sv_GW and N. The starting structure and the spin came from an earlier search over sites, shapes and spins, in r²SCAN and HSE06 in our DFT code. HSE06 relaxed it at that spin, aiming at forces under 0.05 eV/Å. Each method was then made self-consistent at that one structure and spin, from HSE06's orbitals. To show the one k-point's error, which is probably smaller in the hybrids, PBEsol was also run on a 2×2×2 Monkhorst–Pack mesh. The contact term includes VASP's perturbative term for the core's polarisation at Mo and N, which VASP finds with a GGA's potential in every method. It leaves out the frozen core's polarisation at Al. No zero-field splitting is given, since this method can't give one for spins on heavier atoms or on separate anions. The calculation is scalar-relativistic, with no spin–orbit coupling, and so has no g shift and no orbital term. It has no vibrations either. Nuclear spins, moments and abundances are from EasySpin's table, after Stone (IAEA INDC(NDS)-0658 and 0650).", "lab_check": "For transition-metal guests' own nuclei, the method missed its check against 28 measured couplings: HSE06's median error in a coupling's size was 39%, with 8 within 30%. DD-PBE0's was 39%, r²SCAN's 51% and PBEsol's 48%. Even the 16 d³ and d⁵ ions of V to Fe, which have little orbital moment, were all too small in size in HSE06, by 30 to 57%. The 5 d⁷ and d⁸ ions of Co, Ni and Cu, whose orbital term is left out, were all too large, by 15 to 216%. For nuclei other than transition-metal guests' own, the method passed its check against 73 measured couplings of 45 centres: HSE06's median error in a coupling's size was 7%, with 65 within 30%. DD-PBE0's was 7%, r²SCAN's 10% and PBEsol's 19%. HSE06's median error in 16 measured quadrupole couplings' sizes was 8%, and 58 of 71 centres had the point group of their source's model. Signs weren't checked, and many of the measured values were read from abstracts or from others' tables. Another 8 measured centres have no finished calculation.", "known_error": "In tests in HSE06 on a few centres, the largest coupling of the atom with the most spin changed by up to 7% in a cell twice as large (5 centres, in SiC, AlN, Si₃N₄ and HfO₂), by up to 3% with a higher cutoff and finer grids (9 centres), and by under 1% when relaxed further (10). In the first two of those tests, weaker couplings changed by up to 11% and 6%. All of those were at the Γ point. For five more centres in smaller cells of InGaZnO₄, In₂O₃ and ZnO, three of them at a mean-value point, the higher cutoff and finer grids changed none by over 4%. In narrower gaps the spin reaches further, and the errors are larger: for Se⁺ in Si, in PBEsol, 512 sites on a mesh changed the nearest Si's coupling by about 20%, and a weaker one by over a factor of two. Each PAW file was tested on a few small radicals or free ions, against all-electron X2C in PySCF in the same functional, with the coupling's operator by our own code. Each isotope below has VASP's error in a for the worst test with s-like spin, and for the worst with pure p or d spin, whose a comes from polarisation alone, where there was such a test. Those errors are percentages of the all-electron HSE06 value, and a positive one lies on the side away from zero. With p or d spin, much of r²SCAN's and PBEsol's difference from HSE06 in a is this error in the core's treatment, so b and the atoms' spins compare the functionals more fairly. The field gradients weren't tested in that way. Quadrupole couplings of B, Zn, Ga, Ge and In may be somewhat off. Searching 47 defects again, with three times the random moves, found a state that was over 0.1 eV lower at 5 of their 154 stable charges (3%), all in oxides.", "definitions": "Couplings are for H = S·A·I, with the state's whole spin S, and include the sign of the isotope's magnetic moment. The isotropic part a is the contact term. The axial part b is half of the dipolar principal value of largest size, so an axial tensor has a + 2b along its axis and a − b across it. At g = 2, 28.0 MHz splits a line by 1 mT. Vzz is the electric field gradient's principal value of largest size, and η is |Vxx − Vyy|/|Vzz|. In the methods other than HSE06, b and Vzz are from the principal values whose axes lie nearest to HSE06's. An atom's spin is the net spin, in electrons, of all the space that is nearer to it than to any other atom, so a vacancy's is shared among its neighbours. The parts by angular momentum are those within its PAW sphere, which misses much of a diffuse orbital and can take in some of a neighbour's. Places are in Å from the defect's middle. They and the axes are in the Cartesian frame of the primitive cell below. A small v is a vacancy.", "notes": ["Another state, with S = 0, was relaxed too, and in HSE06 lies 0.18 eV above this one.", "Spin lies in the d shell of Mo. Except in high-spin d⁵ and octahedral d³, the missing orbital term can change its couplings by up to a factor of three, or even their sign.", "The quadrupole coupling of Al may be somewhat too small, through its PAW file."], "structure_in_HSE06": {"in_words": "One Mo lies on a 4-fold site of Al, with 4 N at 2.11 to 2.18 Å.", "atoms_as_element_x_y_z_spin": ["Mo 0.00 0.00 0.00 2.87", "N -0.06 2.02 -0.62 0.13", "N -0.04 -0.06 2.12 0.12", "N 1.72 -1.12 -0.61 0.14", "N -1.79 -1.09 -0.60 0.14"]}, "spin_on_all_atoms_by_element": {"HSE06": {"Al": 0.42, "Mo": 2.87, "N": 0.71}, "DD-PBE0": {"Al": 0.43, "Mo": 2.86, "N": 0.71}, "r²SCAN": {"Al": 0.43, "Mo": 2.81, "N": 0.76}, "PBEsol": {"Al": 0.52, "Mo": 2.64, "N": 0.84}, "PBEsol on the mesh": {"Al": 0.52, "Mo": 2.65, "N": 0.84}}, "isotopes": {"⁹⁵Mo": {"I": "5/2", "γ/2π_MHz/T": -2.788, "Q_barn": -0.022, "natural_abundance_percent": 15.92, "tests_on_radicals": {"with pure d spin": {"all_electron_a_in_HSE06_MHz": 182, "VASP's_error_percent": {"HSE06": -7, "r²SCAN": -14, "PBEsol": -7}}}}, "²⁷Al": {"I": "5/2", "γ/2π_MHz/T": 11.103, "Q_barn": 0.1466, "natural_abundance_percent": 100.0, "tests_on_radicals": {"with s-like spin": {"all_electron_a_in_HSE06_MHz": 640, "VASP's_error_percent": {"HSE06": -1, "r²SCAN": -5, "PBEsol": 0}}, "with pure p spin": {"all_electron_a_in_HSE06_MHz": -118, "VASP's_error_percent": {"HSE06": 4, "r²SCAN": 11, "PBEsol": -4}}, "VASP's_error_in_b_in_HSE06_percent": 0}}, "¹⁴N": {"I": "1", "γ/2π_MHz/T": 3.078, "Q_barn": 0.02044, "natural_abundance_percent": 99.632, "tests_on_radicals": {"with s-like spin": {"all_electron_a_in_HSE06_MHz": 127, "VASP's_error_percent": {"HSE06": 2, "r²SCAN": 13, "PBEsol": 5}}, "with pure p spin": {"all_electron_a_in_HSE06_MHz": 26.2, "VASP's_error_percent": {"HSE06": 6, "r²SCAN": 67, "PBEsol": 22}}, "VASP's_error_in_b_in_HSE06_percent": 3}}}, "about_the_shells": "No symmetry was imposed on the runs. The approximate point group has those of the crystal's operations that keep the nearby atoms within 0.07 Å (0.2 Å in a flexible network, if its bonds match), and the main spins and their couplings within 15%, in HSE06 or on a mesh if one was run. Spins and tensors are averaged over it, since the supercell and its k-point often have less symmetry than the defect. Where they split like nuclei by more than that, the group found is too low. A shell is the nuclei of one element that lie about as far from the defect's middle and whose principal values match within about 5% of the largest, by symmetry or by chance. Its values are their mean, and its place, neighbours and axis are those of one of them. Only the defect's own atoms, those with the most spin and the most strongly coupled are given, and none that lies nearly as close to the defect's image in the next cell. The values are for one frozen structure, whose spin can be gathered on fewer atoms than ESR finds. A real centre that hops or tunnels between like distortions shows their average, and one on another of the host's sites may differ.", "approximate_point_group": "C1", "shells": [{"nucleus": "⁹⁵Mo", "count": 1, "role": "the defect's own and the one with the most spin in HSE06", "place_Å": "0.00 0.00 0.00", "neighbours": "4 N at 2.11 to 2.18 Å", "spin_on_each_atom": {"HSE06": 2.869, "DD-PBE0": 2.859, "r²SCAN": 2.81, "PBEsol": 2.641, "PBEsol on the mesh": 2.649}, "spin_in_its_sphere_in_HSE06": {"s": 0.013, "p": 0.028, "d": 2.261, "f": 0.001}, "isotropic_a_MHz": {"HSE06": 51.5, "DD-PBE0": 53.5, "r²SCAN": 47.0}, "core's_part_of_a_in_HSE06_MHz": 12.9, "axial_b_MHz": {"HSE06": 8.79, "DD-PBE0": 8.76, "r²SCAN": 8.27, "PBEsol": 8.28, "PBEsol on the mesh": 8.31}, "principal_values_in_HSE06_MHz": [69.1, 45.1, 40.3], "axis_of_b_in_HSE06": "-0.03 -0.05 1.00", "quadrupole_coupling_eQVzz/h_MHz": {"HSE06": -11.7, "DD-PBE0": -11.7, "r²SCAN": -11.3, "PBEsol": -10.9, "PBEsol on the mesh": -11.0}, "η_in_HSE06": 0.03}, {"nucleus": "²⁷Al", "count": 1, "place_Å": "1.53 -2.80 0.07", "from_the_nearest_atom_with_the_most_spin_Å": 3.19, "neighbours": "4 N at 1.82 to 1.90 Å", "spin_on_each_atom": {"HSE06": 0.036, "DD-PBE0": 0.037, "r²SCAN": 0.035, "PBEsol": 0.043, "PBEsol on the mesh": 0.043}, "spin_in_its_sphere_in_HSE06": {"s": 0.003, "p": 0.006, "d": 0.006}, "isotropic_a_MHz": {"HSE06": 6.96, "DD-PBE0": 7.08, "r²SCAN": 7.86, "PBEsol": 9.18, "PBEsol on the mesh": 8.73}, "axial_b_MHz": {"HSE06": -0.49, "DD-PBE0": -0.49, "r²SCAN": -0.49, "PBEsol": -0.52, "PBEsol on the mesh": -0.52}, "principal_values_in_HSE06_MHz": [7.85, 7.04, 5.98], "quadrupole_coupling_eQVzz/h_MHz": {"HSE06": -4.82, "DD-PBE0": -4.82, "r²SCAN": -4.64, "PBEsol": -4.5, "PBEsol on the mesh": -4.54}, "η_in_HSE06": 0.35}, {"nucleus": "²⁷Al", "count": 1, "place_Å": "-1.60 -0.97 2.56", "from_the_nearest_atom_with_the_most_spin_Å": 3.17, "neighbours": "4 N at 1.86 to 1.91 Å", "spin_on_each_atom": {"HSE06": 0.019, "DD-PBE0": 0.019, "r²SCAN": 0.019, "PBEsol": 0.024, "PBEsol on the mesh": 0.024}, "spin_in_its_sphere_in_HSE06": {"s": 0.003, "p": 0.004, "d": 0.003}, "isotropic_a_MHz": {"HSE06": 6.55, "DD-PBE0": 6.63, "r²SCAN": 7.21, "PBEsol": 7.69, "PBEsol on the mesh": 7.04}, "axial_b_MHz": {"HSE06": 0.51, "DD-PBE0": 0.51, "r²SCAN": 0.51, "PBEsol": 0.49, "PBEsol on the mesh": 0.5}, "principal_values_in_HSE06_MHz": [7.57, 6.25, 5.84], "axis_of_b_in_HSE06": "0.80 0.48 -0.36", "quadrupole_coupling_eQVzz/h_MHz": {"HSE06": -3.56, "DD-PBE0": -3.55, "r²SCAN": -3.4, "PBEsol": -3.27, "PBEsol on the mesh": -3.18}, "η_in_HSE06": 0.96}, {"nucleus": "²⁷Al", "count": 1, "place_Å": "-1.60 -2.78 0.06", "from_the_nearest_atom_with_the_most_spin_Å": 3.21, "neighbours": "4 N at 1.82 to 1.91 Å", "spin_on_each_atom": {"HSE06": 0.034, "DD-PBE0": 0.034, "r²SCAN": 0.032, "PBEsol": 0.04, "PBEsol on the mesh": 0.04}, "spin_in_its_sphere_in_HSE06": {"s": 0.003, "p": 0.005, "d": 0.006}, "isotropic_a_MHz": {"HSE06": 6.32, "DD-PBE0": 6.42, "r²SCAN": 7.09, "PBEsol": 8.41, "PBEsol on the mesh": 7.79}, "axial_b_MHz": {"HSE06": -0.46, "DD-PBE0": -0.46, "r²SCAN": -0.46, "PBEsol": -0.5, "PBEsol on the mesh": -0.49}, "principal_values_in_HSE06_MHz": [7.12, 6.44, 5.4], "axis_of_b_in_HSE06": "-0.55 0.33 0.76", "quadrupole_coupling_eQVzz/h_MHz": {"HSE06": -5.06, "DD-PBE0": -5.06, "r²SCAN": -4.88, "PBEsol": -4.72, "PBEsol on the mesh": -4.78}, "η_in_HSE06": 0.31}, {"nucleus": "²⁷Al", "count": 1, "place_Å": "-1.62 2.65 0.07", "from_the_nearest_atom_with_the_most_spin_Å": 3.11, "neighbours": "4 N at 1.82 to 1.91 Å", "spin_on_each_atom": {"HSE06": 0.05, "DD-PBE0": 0.051, "r²SCAN": 0.052, "PBEsol": 0.057, "PBEsol on the mesh": 0.057}, "spin_in_its_sphere_in_HSE06": {"s": 0.003, "p": 0.007, "d": 0.008}, "isotropic_a_MHz": {"HSE06": 6.03, "DD-PBE0": 6.16, "r²SCAN": 6.7, "PBEsol": 8.51, "PBEsol on the mesh": 8.12}, "axial_b_MHz": {"HSE06": -0.58, "DD-PBE0": -0.58, "r²SCAN": -0.59, "PBEsol": -0.62, "PBEsol on the mesh": -0.63}, "principal_values_in_HSE06_MHz": [7.01, 6.19, 4.87], "axis_of_b_in_HSE06": "0.57 0.29 0.77", "quadrupole_coupling_eQVzz/h_MHz": {"HSE06": -5.01, "DD-PBE0": -5.01, "r²SCAN": -4.83, "PBEsol": -4.73, "PBEsol on the mesh": -4.61}, "η_in_HSE06": 0.22}, {"nucleus": "²⁷Al", "count": 1, "place_Å": "1.52 -0.97 2.56", "from_the_nearest_atom_with_the_most_spin_Å": 3.13, "neighbours": "4 N at 1.86 to 1.91 Å", "spin_on_each_atom": {"HSE06": 0.021, "DD-PBE0": 0.022, "r²SCAN": 0.021, "PBEsol": 0.027, "PBEsol on the mesh": 0.027}, "spin_in_its_sphere_in_HSE06": {"s": 0.002, "p": 0.004, "d": 0.003}, "isotropic_a_MHz": {"HSE06": 5.78, "DD-PBE0": 5.85, "r²SCAN": 6.43, "PBEsol": 6.86, "PBEsol on the mesh": 6.4}, "axial_b_MHz": {"HSE06": 0.45, "DD-PBE0": 0.45, "r²SCAN": 0.45, "PBEsol": 0.43, "PBEsol on the mesh": 0.43}, "principal_values_in_HSE06_MHz": [6.67, 5.62, 5.04], "axis_of_b_in_HSE06": "0.81 -0.49 0.32", "quadrupole_coupling_eQVzz/h_MHz": {"HSE06": -3.58, "DD-PBE0": -3.57, "r²SCAN": -3.42, "PBEsol": -3.29, "PBEsol on the mesh": -3.21}, "η_in_HSE06": 0.9}, {"nucleus": "¹⁴N", "count": 1, "place_Å": "-0.04 -0.06 2.12", "from_the_nearest_atom_with_the_most_spin_Å": 2.12, "neighbours": "3 Al at 1.86 Å and 1 Mo at 2.12 Å", "spin_on_each_atom": {"HSE06": 0.123, "DD-PBE0": 0.124, "r²SCAN": 0.127, "PBEsol": 0.137, "PBEsol on the mesh": 0.137}, "spin_in_its_sphere_in_HSE06": {"s": -0.002, "p": 0.018}, "isotropic_a_MHz": {"HSE06": -1.67, "DD-PBE0": -1.64, "r²SCAN": -0.07, "PBEsol": -1.58, "PBEsol on the mesh": -1.59}, "core's_part_of_a_in_HSE06_MHz": -0.48, "axial_b_MHz": {"HSE06": -0.77, "DD-PBE0": -0.77, "r²SCAN": -0.75, "PBEsol": -0.73, "PBEsol on the mesh": -0.73}, "principal_values_in_HSE06_MHz": [-3.21, -0.94, -0.86], "axis_of_b_in_HSE06": "-0.03 -0.04 1.00", "quadrupole_coupling_eQVzz/h_MHz": {"HSE06": 0.63, "DD-PBE0": 0.63, "r²SCAN": 0.69, "PBEsol": 0.74, "PBEsol on the mesh": 0.72}, "η_in_HSE06": 0.12}, {"nucleus": "¹⁴N", "count": 1, "place_Å": "-1.79 -1.09 -0.60", "from_the_nearest_atom_with_the_most_spin_Å": 2.18, "neighbours": "3 Al at 1.82 to 1.84 Å and 1 Mo at 2.18 Å", "spin_on_each_atom": {"HSE06": 0.143, "DD-PBE0": 0.144, "r²SCAN": 0.155, "PBEsol": 0.165, "PBEsol on the mesh": 0.164}, "spin_in_its_sphere_in_HSE06": {"s": 0.002, "p": 0.045}, "isotropic_a_MHz": {"HSE06": 1.33, "DD-PBE0": 1.32, "r²SCAN": 3.19, "PBEsol": 1.04, "PBEsol on the mesh": 1.13}, "core's_part_of_a_in_HSE06_MHz": -0.96, "axial_b_MHz": {"HSE06": -0.41, "DD-PBE0": -0.41, "r²SCAN": -0.41, "PBEsol": -0.4, "PBEsol on the mesh": -0.39}, "principal_values_in_HSE06_MHz": [1.99, 1.49, 0.5], "axis_of_b_in_HSE06": "0.43 0.16 0.89", "quadrupole_coupling_eQVzz/h_MHz": {"HSE06": 0.32, "DD-PBE0": 0.32, "r²SCAN": 0.32, "PBEsol": 0.37, "PBEsol on the mesh": 0.36}, "η_in_HSE06": 0.94}], "agreement_between_methods": {"about": "Each is against HSE06. The overlap is 1 − Σ|s − s′|/Σ(|s| + |s′|) over all atoms, and is 1 where their spins are the same. The counts and the mean are over the shells above that have a principal value of 5 MHz or more in HSE06, and the mean is of the changes' sizes, in the principal value whose axis lies nearest to that of HSE06's largest. DD-PBE0 has nearly HSE06's share of exact exchange in this host, so their agreement is little test.", "DD-PBE0": {"overlap_of_the_atoms'_spins": 1.0, "shells_with_the_same_sign_of_a": "6 of 6", "same_strongest_shell": true, "mean_change_in_the_largest_principal_value_percent": 2}, "r²SCAN": {"overlap_of_the_atoms'_spins": 0.98, "shells_with_the_same_sign_of_a": "6 of 6", "same_strongest_shell": true, "mean_change_in_the_largest_principal_value_percent": 10}, "PBEsol": {"overlap_of_the_atoms'_spins": 0.94, "shells_with_the_same_sign_of_a": "6 of 6", "same_strongest_shell": true, "mean_change_in_the_largest_principal_value_percent": 25}}, "host_crystal": {"space_group": "P6_3mc", "primitive_cell_Å": ["3.1071 0.0000 0.0000", "-1.5536 2.6908 0.0000", "0.0000 0.0000 4.9789"], "supercell_matrix": [[-4, 0, 0], [1, -2, 2], [2, 5, 0]], "nearest_image_Å": 12.4}, "run_times": ["a rough start in PBEsol or PBEsol+U, an HSE06 relaxation, and the couplings in HSE06 and then in the three other methods, and in PBEsol on a mesh, in VASP (160 atoms): 3,774 s on 16 vCPUs (AMD EPYC).", "a rough start in PBEsol or PBEsol+U and an HSE06 relaxation of the other state, in VASP (160 atoms): 1,629 s on 16 vCPUs (Intel Xeon)."]}